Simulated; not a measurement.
{"formula": "Ba4SbTe2", "space_group": "I4_1/amd", "property": "orbital make-up of the electronic states", "method": {"name": "r²SCAN+rVV10, with Löwdin's projections of the states", "program": "our DFT code", "known_error": "In our tests on 61 crystals, our DFT code and VASP agreed within 0.05 eV on a centre and 1 point on a share nine times in ten, but another choice of orbitals often changes a share by 10 to 60% of itself, and typically moves a centre by 0.1 eV, or by 0.3 for an early metal's d and 0.7 for a metal's p."}, "notes": ["Our DFT code projects the states on free atoms' orbitals, made orthogonal by Löwdin's method, and our own script averages over energy, so counts and shares are approximate.", "A shell's centre is the mean energy of the middle 80% of its filled states, over all its element's atoms, and its marks are the means around their 10% and 90% points. Its count includes its share of the bonds, so a formally empty shell has one too.", "Energies are from the Fermi level, and states are counted down to −17 eV. A shell may have gaps between its marks, so its centre is a mean and needn't be a level. Weight in a distant band can pull a mark far out, and the centre too.", "Densities of states are of both spins, and are converged to about 5%, except beside narrow peaks and in dips. Those at the Fermi level are averaged over about 0.1 eV, so beside a steep edge they take in its tail.", "The rest of the states lies in shells that aren't named, such as most elements' outer s, or in no orbital, as between the atoms. Most metals' empty p shells aren't projected on, so their neighbours' counts and shares take in part of that weight.", "The empty d shell of Ba is projected on for the shares, and not for the counts.", "The d shell of Ba is wide enough to take in part of the neighbours' states, so its weight at the Fermi level can be too high.", "These states are calculated without spin–orbit coupling, which would split Ba 5p, Sb 5p and Te 5p."], "caution": "The crystal's structure or ground state is in some doubt; see the notes after the results.", "structure": {"origin_choice": 2, "cell": {"a": 10.911, "c": 10.646}, "sites": [["Ba", "16h", 0, 0.0629, 0.186], ["Sb", "4a", 0, 0.75, 0.125], ["Te", "8d", 0, 0, 0.5]], "relaxed_in": "r²SCAN+rVV10", "starting_structure": "a calculated one from the Alexandria database"}, "values": {"filled_shells": {"Ba 5p": {"electrons_per_atom": 6.0, "centre_eV": -14.79, "lower_mark_eV": -15.1, "upper_mark_eV": -14.5}, "Sb 5s": {"electrons_per_atom": 1.8, "centre_eV": -8.99, "lower_mark_eV": -9.1, "upper_mark_eV": -8.9}, "Sb 5p": {"electrons_per_atom": 4.9, "centre_eV": -2.12, "lower_mark_eV": -2.9, "upper_mark_eV": -1.9}, "Te 5s": {"electrons_per_atom": 1.9, "centre_eV": -11.55, "lower_mark_eV": -12.7, "upper_mark_eV": -11.5}, "Te 5p": {"electrons_per_atom": 5.4, "centre_eV": -3.34, "lower_mark_eV": -3.8, "upper_mark_eV": -2.6}}, "states_at_the_fermi_level_per_eV_per_atom": 0.25, "mean_states_per_eV_per_atom_in_ranges_from_the_fermi_level": {"−1.5 to 0 eV": 0.095, "−0.3 to 0 eV": 0.44, "0 to 0.3 eV": 0.53, "0 to 1.5 eV": 0.84}, "shares_at_the_fermi_level_percent": {"Ba 5d": 84, "Te 5p": 2, "Te 5s": 1, "Sb 5p": 1, "the rest": 13}, "states_at_the_fermi_level_per_eV_per_atom_of_its_element": {"Ba 5d": 0.37, "Sb 5s": 0.001, "Sb 5p": 0.012, "Te 5s": 0.01, "Te 5p": 0.013}}, "ground_state": {"method": "r²SCAN+rVV10", "program": "our DFT code", "energy_above_hull_meV_per_atom": 115, "magnetic_order": "ferromagnetic"}, "notes_on_the_results": {"notes": ["Within 1.5 eV of the Fermi level the density of states, per eV and atom and averaged over about 0.1 eV, is highest (1.15) at +0.50 eV. Unaveraged, it is under 0.002, as in a gap or a very light band, from about −1.67 to −0.62 eV.", "The remaining notes are on the crystal's structure and ground state.", "DFT often gives a metal weak moments that the real one lacks, so this one's may not be real."]}, "run_times": {"this_property": ["Our DFT code, r²SCAN+rVV10 single point with density of states, 2 runs (14 atoms, 5×5×5 k-mesh, 9×9×9 k-mesh for the density of states, spin-polarised): 96 to 99 s each on 16 vCPUs (AMD EPYC).", "Of these, the runs added for the analysis of the shells (methods run: r²SCAN+rVV10) used 26 vCPU-minutes.", "Of these, the runs added for the analysis of the Fermi level (methods run: r²SCAN+rVV10) used 26 vCPU-minutes.", "A calculation may also rest on runs that weren't added for it."]}}